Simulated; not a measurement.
{"series": "Grain boundaries in Pd (fcc): the misorientation of the (111) twin, on other planes through [1-10]", "what_changes": "the plane's inclination to (111)", "about": "These values are gathered from the members' own records, and the series may have further members that aren't given here. A pair of members is compared in the methods that have both. The methods disagree on it if two put it in opposite orders, each by more than any stated margin, and it's otherwise too close to tell if one is within that margin. Signs are counted likewise. A percentage is null where the mean size is within the margin. Agreement between methods doesn't show that they're right.", "quantities": [{"quantity": "the boundary's energy, in J/m²", "methods_and_checks": ["DFT at 0 K in the DFT code, on the lowest form that a search with potentials found, but for any that was set aside. The parted faces keep the boundary's repeat, with no larger reconstruction, and may keep part of the boundary. This sort missed its lab check, of clean boundaries in metals. The median of three of our higher-energy boundaries stood for a polycrystal. The energies were measured hot, and ours are at 0 K. Works of separation are unchecked."], "members": [{"member": "0.0°, Σ3 (111)[1-10] symmetric tilt boundary"}, {"member": "25.2°, Σ3 (441)/(225)[1-10] asymmetric tilt boundary"}, {"member": "29.5°, Σ3 (771)/(113)[1-10] asymmetric tilt boundary"}, {"member": "43.3°, Σ3 (55-1)/(117)[1-10] asymmetric tilt boundary"}, {"member": "54.7°, Σ3 (22-1)/(001)[1-10] asymmetric tilt boundary"}, {"member": "62.1°, Σ3 (77-5)/(-1 -1 11)[1-10] asymmetric tilt boundary"}, {"member": "70.5°, Σ3 (11-1)/(-1-15)[1-10] asymmetric tilt boundary"}, {"member": "80.0°, Σ3 (55-7)/(-1-13)[1-10] asymmetric tilt boundary"}, {"member": "90.0°, Σ3 (112)[1-10] symmetric tilt boundary"}]}, {"quantity": "the work of separation, in J/m²", "methods_and_checks": ["DFT at 0 K in the DFT code, on the lowest form that a search with potentials found, but for any that was set aside. The parted faces keep the boundary's repeat, with no larger reconstruction, and may keep part of the boundary. This sort missed its lab check, of clean boundaries in metals. The median of three of our higher-energy boundaries stood for a polycrystal. The energies were measured hot, and ours are at 0 K. Works of separation are unchecked."], "members": [{"member": "0.0°, Σ3 (111)[1-10] symmetric tilt boundary"}, {"member": "25.2°, Σ3 (441)/(225)[1-10] asymmetric tilt boundary"}, {"member": "29.5°, Σ3 (771)/(113)[1-10] asymmetric tilt boundary"}, {"member": "43.3°, Σ3 (55-1)/(117)[1-10] asymmetric tilt boundary"}, {"member": "54.7°, Σ3 (22-1)/(001)[1-10] asymmetric tilt boundary"}, {"member": "62.1°, Σ3 (77-5)/(-1 -1 11)[1-10] asymmetric tilt boundary"}, {"member": "70.5°, Σ3 (11-1)/(-1-15)[1-10] asymmetric tilt boundary"}, {"member": "80.0°, Σ3 (55-7)/(-1-13)[1-10] asymmetric tilt boundary"}, {"member": "90.0°, Σ3 (112)[1-10] symmetric tilt boundary"}]}, {"quantity": "the excess volume, in Å³/Å²", "methods_and_checks": ["DFT at 0 K in the DFT code, on the lowest form that a search with potentials found, but for any that was set aside. The parted faces keep the boundary's repeat, with no larger reconstruction, and may keep part of the boundary. This sort missed its lab check, of clean boundaries in metals. The median of three of our higher-energy boundaries stood for a polycrystal. The energies were measured hot, and ours are at 0 K. Works of separation are unchecked."], "members": [{"member": "0.0°, Σ3 (111)[1-10] symmetric tilt boundary"}, {"member": "25.2°, Σ3 (441)/(225)[1-10] asymmetric tilt boundary"}, {"member": "29.5°, Σ3 (771)/(113)[1-10] asymmetric tilt boundary"}, {"member": "43.3°, Σ3 (55-1)/(117)[1-10] asymmetric tilt boundary"}, {"member": "54.7°, Σ3 (22-1)/(001)[1-10] asymmetric tilt boundary"}, {"member": "62.1°, Σ3 (77-5)/(-1 -1 11)[1-10] asymmetric tilt boundary"}, {"member": "70.5°, Σ3 (11-1)/(-1-15)[1-10] asymmetric tilt boundary"}, {"member": "80.0°, Σ3 (55-7)/(-1-13)[1-10] asymmetric tilt boundary"}, {"member": "90.0°, Σ3 (112)[1-10] symmetric tilt boundary"}]}]}